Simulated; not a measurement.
{"formula": "LaSc4Au5", "space_group": "P4/mmm", "property": "optical response and colour of a metal", "method": {"name": "r²SCAN", "program": "dft", "known_error": "In our tests on 21 metals, its reflectance near 633 nm missed the measured one by 4 percentage points in the median, but by 19 to 28 in copper, TiN and AuAl₂, and in an earlier test by 38 in VN."}, "notes": ["The spectrum is that of independent particles, without local fields or spin–orbit coupling. The free electrons' damping isn't calculated, but taken as 0.1 eV. The transitions between bands are smeared by 0.1 eV, and their lifetimes, which would smooth peaks and dips, are left out.", "A reflectance is a flat surface's at normal incidence, and the colour is that of its mirror reflection in daylight. They and ε are means over polarisations. The film is free-standing and has that mean ε, and the sunlight is AM1.5G. The sphere is far smaller than the wavelength, and a value for a range is a mean over photon energy.", "r²SCAN puts the filled d bands of Au too high, so any transitions from them begin too low, in a true metal by some tenths of an eV. r²SCAN misplaces the f levels of La, so the transitions from or to them are unreliable.", "The lowest plasmon is taken as the first energy at which ε₁ rises through zero with an ε₂ under 2, or under 5 if that zero is sharp. The strongest peak of energy loss can lie far higher. Over 8 eV ε₁ often grazes zero, so the plasmon can be many eV wide, and another zero could have counted. Its energy hasn't been tested against measurement."], "structure": {"cell": {"a": 3.421, "c": 17.595}, "sites": [["La", "1a", 0, 0, 0], ["Sc", "2g", 0, 0, 0.2144], ["Sc", "2g", 0, 0, 0.4049], ["Au", "1d", 0.5, 0.5, 0.5], ["Au", "2h", 0.5, 0.5, 0.1278], ["Au", "2h", 0.5, 0.5, 0.3087]], "relaxed_in": "r²SCAN", "starting_structure": "a calculated one from the Alexandria database"}, "values": {"unscreened_plasma_energy_of_free_electrons_eV": 4.66, "least_unscreened_plasma_energy_over_polarisations_eV": 2.31, "polarisation_of_plasmon_and_onset": "across c", "lowest_plasmon_eV": 11.82, "interband_onset_eV": null, "reflectance_percent": {"450 nm": 35, "550 nm": 44, "633 nm": 50, "650 nm": 51}, "permittivity_at_633_nm": {"ε1": -2.7, "ε2": 8.7}, "interband_ε2": {"0.5 eV": 106, "0.75 eV": 49, "1 eV": 21, "1.25 eV": 12, "1.5 eV": 9.0, "2 eV": 8.5, "3 eV": 7.4, "5 eV": 7.6}, "plasmonic_quality_−ε1/ε2_at_633_nm": 0.32, "colour_CIELAB": {"L*": 72, "a*": 3, "b*": 10, "C*": 11}, "sunlight_absorbed_by_an_opaque_piece_percent": 40, "daylight_through_a_10_nm_film_percent": 45, "width_of_hyperbolic_range_eV": 0.0, "absorption_of_a_small_sphere_in_water_um2_per_um3": {"400 to 700 nm": 27, "700 to 1350 nm": 7.8}, "mean_interband_ε2_from_800_to_2500_nm": 33}, "ground_state": {"method": "r²SCAN", "program": "dft", "energy_above_hull_meV_per_atom": 23, "magnetic_order": "none"}, "notes_on_the_results": {"notes": ["The free electrons' plasma energy is 4.66 eV (5.5 across c and 2.3 along c). The plasmon is given for light polarised across c, where the crystal conducts best. That polarisation's ε₁ first rises through zero at 2.49 eV, but with an ε₂ of 7.4 that is too damped to count as a plasmon. The lowest zero that is sharp, or has little loss, is the plasmon at 11.82 eV.", "Up to 8 eV, the mean ε₂ of the transitions between bands has a local peak of 13 at 5.6 eV. For light polarised across c, the ε₂ of the transitions between bands is already over 1 at 0.3 eV, the lowest energy that is looked at, so no onset is given. A clear window, in which it stays under 1 just above the plasmon, is looked for only where the plasmon lies under 5 eV.", "At 633 nm, by axis, ε is −1.2 + 9.8i across c and −5.8 + 6.4i along c. Depending on the polarisation, it reflects 45% across c and 60% along c, a contrast of 16 points by the unrounded values.", "Between 0.5 and 5 eV, a small sphere of it in water absorbs with its most prominent peak at 4.68 eV, where its cross-section for each volume is 41 μm² per μm³ and ε is 1.9 + 6.9i for the polarisation that absorbs most. The sphere's plasmon needs ε₁ near −3.5 and a small ε₂.", "From 5.62 eV to 5.84 eV, ε₁ is negative for one polarisation and positive for another, and that is the widest of several such stretches. But to count as hyperbolic it has to be larger in size than ε₂ in both, and no such range is 0.05 eV wide. Within that stretch it comes nearest at 5.69 eV, where ε is −1.6 + 12i across c and 1.5 + 11i along c."]}, "run_times": {"this_property": ["r²SCAN single point with independent-particle optics (10 atoms, 324 k-points, 162-point k-mesh for the optics, 172 bands, k·p interpolation between the k-points): 1.9 min on 4 vCPUs (AMD EPYC)."]}}